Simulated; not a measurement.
{"formula": "CaNiPtO4", "space_group": "Imma", "property": "dielectric response", "method": {"name": "r²SCAN+U (U = 2.4 eV on Ni) finite displacements for the vibrations and the Born charges, by forces and Berry phases, and HSE06 perturbation theory for the electronic permittivity, at 0 K, in its magnetic order", "program": "dft", "known_error": "In our tests of this method on magnetic insulators in which HSE06 gave a value, most of them with a U, the electronic permittivity was typically 5% from the measured one (12 crystals, whose mean errors reached 10%), and the static one typically 7% (15, many measured at room temperature, whose mean errors reached 21%)."}, "notes": ["Perturbation theory here doesn't take r²SCAN with spin, so the electronic permittivity is HSE06's, on the same structure.", "The indices and the reflectance, at normal incidence, hold well below the gap and above the vibrations, and the polarisability is by Clausius and Mossotti's relation. A single permittivity is a mean over directions, and the single index and the reflectance follow from the mean electronic permittivity. The principal indices are listed lowest first, and the birefringence is their spread.", "Tensors have x along a and y in the plane of a and b, and a Born tensor is that of the atom at its site's listed position, with a row for each direction of the field. An element's sites are numbered in the structure's order.", "The listed frequencies are harmonic, at Γ and transverse, with each degenerate set given once. Stability away from Γ wasn't calculated.", "The values leave out spin–orbit coupling.", "The remaining notes are on the crystal's structure and ground state.", "In our tests on oxides of divalent Mn or Ni, the gap in r²SCAN with a U was mostly too narrow, by up to 1.8 eV.", "r²SCAN+U can choose the wrong magnetic order, or give one to a crystal that really has none."], "caution": "Some of these results are doubtful; see the notes after them.", "structure": {"cell": {"a": 6.098, "b": 6.235, "c": 9.171}, "sites": [["Ca", "4e", 0, 0.25, 0.6374], ["Ni", "4c", 0.25, 0.25, 0.25], ["Pt", "4a", 0, 0, 0], ["O", "8h", 0, 0.0282, 0.2206], ["O", "8i", 0.2129, 0.25, 0.0159]], "relaxed_in": "r²SCAN+U (U = 2.4 eV on Ni)", "starting_structure": "a calculated one from the Alexandria database"}, "values": {"static_permittivity": 8.7, "electronic_permittivity": 4.44, "ionic_permittivity": 4.26, "refractive_index": 2.11, "principal_refractive_indices": [1.923, 2.111, 2.272], "birefringence": 0.349, "reflectance_below_the_gap": 0.127, "electronic_polarisability_Å3_per_formula_unit": 11.1, "static_permittivity_tensor": [[8.03, 0, 0], [0, 9.7, 0], [0, 0, 8.36]], "electronic_permittivity_tensor": [[3.7, 0, 0], [0, 5.16, 0], [0, 0, 4.46]], "born_charges_e": [{"site": "Ca", "mean": 2.55, "tensor": [[2.67, 0, 0], [0, 2.35, 0], [0, 0, 2.64]]}, {"site": "Ni", "mean": 2.0, "tensor": [[2.21, 0, 1.02], [0, 1.79, 0], [1.25, 0, 2.01]]}, {"site": "Pt", "mean": 2.74, "tensor": [[1.24, 0, 0], [0, 4.37, 0.94], [0, 0.67, 2.62]]}, {"site": "O1", "mean": -1.85, "tensor": [[-1.38, 0, 0], [0, -1.64, -0.16], [0, 0.08, -2.53]]}, {"site": "O2", "mean": -1.8, "tensor": [[-1.68, 0, 0.1], [0, -2.61, 0], [-0.06, 0, -1.11]]}], "infrared_active_frequencies_cm-1": [125, 145, 167, 173, 190, 205, 237, 284, 284, 301, 356, 419, 422, 438, 476, 506, 572, 593, 600, 618], "permittivity_that_each_adds": [0.01, 0.0, 0.37, 0.38, 0.14, 0.1, 0.47, 0.0, 0.22, 0.16, 0.31, 0.06, 0.38, 0.07, 0.31, 0.66, 0.1, 0.22, 0.25, 0.06], "other_optical_frequencies_cm-1": [141, 173, 181, 200, 216, 250, 305, 351, 391, 413, 445, 477, 498, 534, 558, 559, 591, 606, 648], "highest_polar_longitudinal_frequency_cm-1": 688}, "ground_state": {"method": "r²SCAN+U", "program": "dft", "energy_above_hull_meV_per_atom": 66, "magnetic_order": "antiferromagnetic"}, "notes_on_the_results": {"notes": ["Of the 4.26 that the ions add to the mean permittivity, 0.66 comes from the vibration at 506 cm⁻¹ (kinetic energy 86% O and 13% Pt), 0.47 from that at 237 cm⁻¹ (63% Ni, 19% Ca and 13% Pt) and 0.38 from that at 422 cm⁻¹ (78% O and 13% Pt). The lowest vibration that adds 0.1 or more is at 167 cm⁻¹ (42% Ca, 32% Pt, 16% Ni and 10% O), and adds 0.37. The polar vibrations' mean frequency, weighted by what each adds and taken over inverse squares, is 276 cm⁻¹.", "The lowest optical vibration's kinetic energy is 72% Pt, 16% O and 11% Ni, and the highest one's 100% O.", "Where the gap without exact exchange is narrow or closed, as it is here, HSE06's electronic permittivity can be far off.", "The structure's symmetry forbids piezoelectricity.", "For comparison, the crystal was relaxed again and calculated wholly in PBEsol, with a U of 6.2 eV on Ni. Its volume there is 0.8% smaller. Its gap on the k-mesh is then 1.32 eV. That gives a mean electronic permittivity of 5.06 and a static one of 9.21, with the lowest vibration at 123 cm⁻¹. That relaxation, and any run in PBEsol with phonons or Berry phases, count in this record's times, but not in its values."]}, "run_times": {"this_property": ["r²SCAN+U finite-difference Γ-point phonons with their ground state (28 atoms, 54 k-points, spin-polarised): 12 min on 16 vCPUs (Intel Xeon).", "r²SCAN+U single point with Berry-phase polarisation, 16 runs (28 atoms, 100 k-points, spin-polarised): 14 s to 1.9 min each on 16 vCPUs, summing to 15 min.", "HSE06 single point (28 atoms, 18 k-points, spin-polarised): 32 s on 16 vCPUs (AMD EPYC).", "HSE06 DFPT permittivity and Born charges with their ground state (28 atoms, 18 k-points, further k-points of its own for the field's response, spin-polarised): 9.0 min on 32 vCPUs (Intel Xeon).", "PBEsol+U single point (28 atoms, 24 k-points, spin-polarised): 23 s on 4 vCPUs (AMD EPYC).", "PBEsol+U single point (28 atoms, 120 k-points, spin-polarised): 30 s on 16 vCPUs (AMD EPYC).", "PBEsol+U relaxation (28 atoms, 24 k-points, spin-polarised, 5 steps): 15 s on 16 vCPUs (AMD EPYC).", "PBEsol+U single point with band energies, 3 runs (28 atoms, 120 k-points, spin-polarised): from 27 s (bands at 29 k-points) to 42 s (bands at 67 k-points) on 16 vCPUs (AMD EPYC), summing to 98 s.", "PBEsol+U DFPT Γ-point phonons, permittivity and Born charges with their ground state (28 atoms, 72 k-points, further k-points of its own for the field's response, spin-polarised): 3.0 min on 16 vCPUs (AMD EPYC).", "Together these used 14 vCPU-hours."]}}